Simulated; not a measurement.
{"formula": "MnSi2", "space_group": "P4/mmm", "property": "magnetic ground state among collinear orders", "method": {"name": "r²SCAN", "program": "dft", "known_error": "On metals of V to Ni other than oxides and halides in our tests, it told rightly whether a magnet has a net moment or is an antiferromagnet in 82 of 96, made strong magnets' net moments 14% too large on average, and gave moments to 13 of 22 that have no magnetic order. Its competing phases and elements may have used one too. Put on one zero, their energies agreed within 0.13 meV per atom in nine of ten, but about one magnetic run in fifty ended in another state."}, "notes": ["The moments are spins alone, and a site's is that within a sphere whose radius is about 0.4 of its atom's shortest bond.", "r²SCAN can give a metal moments that are too large, or that the real one lacks, and can choose the wrong order."], "caution": "Some of these results are doubtful; see the notes after them.", "values": {"magnetic_order": "antiferromagnetic", "kind_of_order_is_decided_in_this_method": true, "net_moment_μB_per_formula_unit": 0.0, "site_moments_μB": {"Mn": [0.78, -0.78]}, "list_of_orders": [{"order": "the ground state's order (spins opposed in none of the Mn–Mn pairs at 2.74 Å, none at 3.88 Å and all at 5.11 Å)", "energy_meV_per_magnetic_atom": -12.4}, {"order": "parallel spins", "energy_meV_per_magnetic_atom": 0}, {"order": "spins opposed in 1/4 of the Mn–Mn pairs at 2.74 Å, half at 3.88 Å and all at 5.11 Å", "energy_meV_per_magnetic_atom": 30}, {"order": "spins opposed in half of the Mn–Mn pairs at 2.74 Å, all at 3.88 Å and all at 5.11 Å", "energy_meV_per_magnetic_atom": 42}]}, "structure": {"cell": {"a": 2.738, "c": 5.118}, "sites": [["Mn", "1a", 0, 0, 0], ["Si", "2h", 0.5, 0.5, 0.2701]], "relaxed_in": "r²SCAN", "starting_structure": "a calculated one from the Alexandria database"}, "ground_state": {"method": "r²SCAN", "program": "dft", "energy_above_hull_meV_per_atom": 44}, "notes_on_the_results": {"notes": ["By their coarse meshes of k-points, the list's energies can be several meV off.", "Spins are parallel out to 3.87 Å, and opposed in all of the Mn–Mn pairs at 5.12 Å and in none at 5.48 Å. The spins form alternating (001) layers, 5.1 Å apart.", "This is the lowest state found from 13 collinear starts. The list's distances and energies, per Mn, are from rougher runs with fewer k-points, on the structure relaxed from parallel spins. With the two compared states relaxed and with the full k-points, this state lies 13.1 meV per Mn below parallel spins. The list leaves out further states, from +43 up."]}}